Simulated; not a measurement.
{"material": "amorphous SiO₂/largely crystalline HfO₂ with an oxide layer of 50% Al and 50% La", "family": "dipole layers between amorphous silica and largely crystalline hafnia", "design": {"dopant": "Al", "codopant": "La", "share": 50}, "added_cations_1e14_per_cm2": {"Al": 3.63, "La": 3.63}, "method": "Learned potentials made this structure. NEP89 quenched the two films, and PET-MAD relaxed them, and then, with every mass set to 25 u, melted the middle of the stack at 5000 K, held it at 3200 K for 4.5 ps, cooled it to 1400 K in 9 ps and then to 100 K, and relaxed it. r²SCAN at 500 eV (PAW, Γ point, dipole correction) then relaxed it for up to 12 steps, towards 0.12 eV/Å. Atoms tagged 0 stayed where the potentials put them, and those tagged 2 moved as one body. The undoped stacks' and crystalline oxides' values were calculated beforehand in the DFT code, with the same PAW files. A threshold shift is the vacuum step of a blank, which is the same stack with a layer of HfO₂, less this stack's.", "check_against_measurements": "This method missed its check: for six elements, differences between mean shifts were 0.32 V off, where 0.25 was allowed and predicting no change gives 0.44. That supports a large change's direction, and not its size. The other quantities are unchecked. Measured with Al alone, in other stacks: +40 mV for each 10¹⁴/cm² (Suarez-Segovia et al., IEEE Electron Device Letters), and +0.12 V for 0.56 nm of its oxide (Zheng et al., IEEE Transactions on Electron Devices, 2022).", "limits": "There is no silicon channel, gate metal or fixed charge, and the layer was put at the interface by hand. The potentials have no explicit long-range electrostatics. PET-MAD's energies favour large dipoles more than r²SCAN's do, so it probably exaggerates differences between layers. The slab's free faces can set its gap. The melt's height is fixed by an assumed volume for each oxide, which the added thickness mostly repeats.", "note": "This is one small glass. Its step scatters from glass to glass by 0.6 to 1.2 V, depending on the layer, so only the mean of many is a prediction. A state's shares are as the DFT code divides it among the atoms, and another division would give other shares.", "zero_of_the_shifts": "The blank only adds HfO₂ to HfO₂, which should shift nothing, yet its vacuum step lies 0.26 ± 0.05 V from that of the stack with no layer, for an unknown cause. So the zero of these shifts is unsure by about that much, and those from the blank were mostly more negative than the measured ones.", "threshold_shift_of_all_cells_V": {"mean": -0.405, "standard_error": 0.08, "cells": 128, "mean_from_the_stack_with_no_layer": -0.14}, "r2SCAN": {"vacuum_step_hafnia_less_silica_eV": -1.881, "slab_gap_eV": 3.971, "highest_filled_state_shares": {"O": 0.95, "Si": 0.01, "Hf": 0.01, "Al": 0.01, "La": 0.01}, "lowest_empty_state_shares": {"O": 0.4, "Si": 0.0, "Hf": 0.59, "Al": 0.0, "La": 0.0}, "threshold_shift_V": 0.854, "largest_force_left_eV_per_angstrom": 0.115, "dopants": {"Al": {"effective_coordination_number": 3.99, "oxygen_bond_angstrom": 1.781, "share_of_its_oxygens_on_Si": 0.73, "share_of_its_oxygens_on_Hf": 0.27}, "La": {"effective_coordination_number": 4.0, "oxygen_bond_angstrom": 2.342, "share_of_its_oxygens_on_Si": 0.73, "share_of_its_oxygens_on_Hf": 0.33}}, "Si_O_Si_bridges": 37, "oxygens_on_one_Si": 22, "O_O_bonds": 0}, "structure_from_the_learned_potentials": {"cell_angstrom": [10.5, 10.5, 29.0], "elements": "O Si O Si O O O O O O Si O Si O O O O Si O Si O O O Si O O Si O O O O Si Si Si O O Si O Si O O O O O O O Si Si Si O Si O Si Si O Si O O O O Si O Si Si O O O O O O Si O O Hf O O O O O O O Hf O O Hf O O Hf Hf Hf Hf O O O O O Hf O O O O O Hf O Hf Hf Hf O Hf O Hf Hf O O O Hf O Hf Hf O O O O Hf O O O O O O Hf O O Hf O O Hf O O Hf Hf O O O Al La O Al O O O O O O O O La Al O O La O La Al", "tags": "10001100010110110101101110011001111100011100111000100111100001000000010011211212221112221112221121211221212112211211211221221222211222112112221111111111111111111111", "positions_angstrom": [[0.965, 4.014, 9.433], [8.499, 0.38, 6.402], [6.005, 5.307, 7.995], [9.253, 5.872, 6.937], [6.77, 2.207, 11.96], [6.965, 3.885, 9.923], [2.183, 1.842, 8.183], [8.112, 10.235, 7.845], [0.698, 2.908, 6.263], [6.44, 8.981, 9.407], [9.8, 2.844, 7.11], [4.693, 8.009, 11.049], [0.992, 2.419, 9.212], [5.594, 0.103, 7.376], [9.614, 6.87, 12.044], [8.838, 0.742, 11.383], [1.512, 9.627, 7.852], [7.218, 0.84, 11.232], [10.091, 1.973, 8.446], [6.147, 8.646, 10.96], [4.304, 3.989, 9.569], [7.318, 10.379, 5.39], [6.732, 1.026, 9.683], [3.739, 4.641, 10.94], [0.909, 9.14, 16.425], [7.854, 5.862, 6.105], [1.434, 7.113, 6.088], [7.727, 6.619, 13.987], [2.484, 8.384, 9.839], [1.994, 0.681, 5.822], [9.397, 4.352, 7.476], [8.437, 7.603, 12.86], [2.799, 4.673, 15.478], [10.049, 8.286, 16.364], [6.211, 8.969, 15.045], [3.612, 9.146, 14.31], [5.011, 2.874, 6.187], [5.503, 6.865, 5.887], [4.252, 7.87, 5.895], [5.055, 6.693, 13.939], [2.506, 7.681, 12.43], [0.796, 1.672, 10.678], [9.069, 6.907, 8.201], [4.816, 9.271, 5.179], [7.048, 7.508, 11.761], [2.804, 5.964, 10.499], [7.496, 3.577, 11.427], [2.5, 8.381, 8.243], [2.096, 2.129, 6.578], [8.59, 2.023, 6.38], [3.162, 7.486, 11.019], [5.71, 4.23, 5.606], [5.738, 3.947, 8.871], [9.953, 1.925, 11.641], [9.13, 3.315, 11.245], [4.693, 9.397, 15.452], [2.933, 3.481, 11.678], [1.685, 7.072, 7.708], [0.053, 6.23, 5.969], [9.991, 10.393, 6.096], [1.025, 9.971, 6.322], [4.96, 5.302, 11.717], [6.66, 10.376, 8.558], [6.28, 5.552, 6.394], [3.852, 8.416, 7.362], [5.303, 1.534, 5.305], [3.381, 3.003, 6.153], [5.571, 2.79, 7.732], [1.128, 8.597, 5.493], [8.648, 9.149, 16.269], [5.718, 0.02, 5.753], [2.946, 6.941, 5.402], [8.104, 0.165, 20.157], [8.208, 9.361, 18.532], [6.416, 9.25, 22.001], [2.848, 3.365, 14.511], [4.705, 5.394, 20.145], [6.414, 4.003, 22.002], [4.768, 0.137, 20.093], [8.167, 3.677, 23.813], [8.166, 8.928, 23.814], [4.664, 5.117, 22.296], [10.06, 6.991, 15.475], [1.351, 7.896, 19.534], [9.885, 1.625, 19.674], [9.915, 9.251, 21.998], [1.173, 1.235, 23.761], [8.165, 10.366, 22.288], [1.162, 4.089, 18.307], [2.919, 1.513, 19.661], [8.266, 4.198, 18.173], [9.918, 1.276, 21.807], [4.667, 1.235, 23.76], [2.913, 4.004, 22.003], [4.697, 2.686, 19.854], [2.542, 6.094, 14.745], [4.667, 10.365, 22.289], [1.114, 5.394, 20.169], [1.164, 3.675, 23.821], [1.162, 2.656, 19.858], [6.565, 0.198, 18.084], [6.416, 6.527, 21.811], [2.915, 7.781, 23.392], [9.943, 5.406, 18.186], [2.915, 2.528, 23.388], [4.56, 4.109, 18.277], [9.916, 2.53, 23.389], [8.167, 5.416, 20.046], [1.112, 9.536, 18.398], [1.161, 8.928, 23.815], [1.165, 5.115, 22.295], [9.941, 6.703, 19.693], [4.335, 8.337, 16.678], [2.918, 1.281, 21.8], [8.235, 7.932, 19.978], [2.934, 6.636, 19.788], [4.661, 3.675, 23.816], [6.443, 6.731, 19.688], [4.817, 9.446, 18.314], [9.919, 4.0, 22.002], [8.158, 1.238, 23.758], [9.886, 0.137, 18.308], [1.172, 6.487, 23.765], [1.164, 10.367, 22.287], [6.194, 2.69, 17.672], [2.92, 6.531, 21.808], [2.914, 9.255, 22.006], [9.915, 6.527, 21.811], [8.167, 6.487, 23.766], [8.092, 4.714, 16.219], [6.392, 1.581, 19.703], [6.414, 1.277, 21.802], [4.667, 8.924, 23.814], [6.416, 7.779, 23.393], [6.351, 5.361, 18.181], [8.059, 2.716, 19.709], [9.916, 7.783, 23.39], [4.514, 7.905, 19.575], [2.878, 5.396, 18.301], [6.414, 2.53, 23.386], [8.167, 5.117, 22.293], [4.666, 6.484, 23.77], [6.578, 8.118, 18.107], [2.913, 2.831, 18.081], [7.755, 9.821, 14.86], [2.408, 1.905, 13.05], [8.565, 9.085, 13.468], [6.185, 6.031, 12.728], [9.837, 8.042, 18.04], [2.941, 10.387, 18.301], [4.274, 4.703, 16.286], [7.359, 4.697, 12.534], [0.098, 2.068, 13.102], [1.16, 0.182, 20.159], [6.42, 10.033, 11.782], [1.358, 4.412, 16.295], [10.469, 5.981, 9.905], [6.279, 1.272, 16.567], [9.905, 2.916, 18.02], [4.772, 0.354, 16.214], [9.696, 5.01, 14.735], [7.417, 0.96, 15.336], [6.237, 6.548, 15.948], [3.378, 7.382, 13.916]]}, "structure_after_r2SCAN": {"cell_angstrom": [10.5, 10.5, 29.0], "elements": "O Si O Si O O O O O O Si O Si O O O O Si O Si O O O Si O O Si O O O O Si Si Si O O Si O Si O O O O O O O Si Si Si O Si O Si Si O Si O O O O Si O Si Si O O O O O O Si O O Hf O O O O O O O Hf O O Hf O O Hf Hf Hf Hf O O O O O Hf O O O O O Hf O Hf Hf Hf O Hf O Hf Hf O O O Hf O Hf Hf O O O O Hf O O O O O O Hf O O Hf O O Hf O O Hf Hf O O O Al La O Al O O O O O O O O La Al O O La O La Al", "tags": "10001100010110110101101110011001111100011100111000100111100001000000010011211212221112221112221121211221212112211211211221221222211222112112221111111111111111111111", "positions_angstrom": [[0.991, 4.023, 9.384], [8.499, 0.38, 6.402], [6.005, 5.307, 7.995], [9.253, 5.872, 6.937], [6.83, 2.21, 11.957], [6.981, 3.875, 9.899], [2.183, 1.842, 8.183], [8.112, 10.235, 7.845], [0.698, 2.908, 6.263], [6.444, 8.986, 9.418], [9.8, 2.844, 7.11], [4.703, 8.109, 11.131], [0.998, 2.434, 9.19], [5.594, 0.103, 7.376], [9.649, 6.795, 12.038], [8.904, 0.771, 11.394], [1.512, 9.627, 7.852], [7.282, 0.846, 11.225], [10.091, 1.973, 8.446], [6.18, 8.672, 10.981], [4.316, 3.928, 9.594], [7.318, 10.379, 5.39], [6.763, 1.022, 9.689], [3.75, 4.716, 10.892], [1.023, 9.152, 16.356], [7.854, 5.862, 6.105], [1.434, 7.113, 6.088], [7.787, 6.597, 13.956], [2.536, 8.463, 9.839], [1.994, 0.681, 5.822], [9.397, 4.352, 7.476], [8.487, 7.574, 12.828], [2.941, 4.609, 15.452], [10.17, 8.28, 16.285], [6.31, 8.911, 15.003], [3.7, 9.044, 14.271], [5.011, 2.874, 6.187], [5.503, 6.865, 5.887], [4.252, 7.87, 5.895], [5.115, 6.63, 13.923], [2.523, 7.543, 12.404], [0.828, 1.706, 10.671], [9.069, 6.907, 8.201], [4.816, 9.271, 5.179], [7.092, 7.51, 11.742], [2.907, 6.039, 10.33], [7.525, 3.582, 11.393], [2.5, 8.381, 8.243], [2.096, 2.129, 6.578], [8.59, 2.023, 6.38], [3.202, 7.513, 10.985], [5.71, 4.23, 5.606], [5.738, 3.947, 8.871], [9.989, 1.988, 11.624], [9.155, 3.349, 11.183], [4.783, 9.314, 15.402], [2.832, 3.702, 11.704], [1.685, 7.072, 7.708], [0.053, 6.23, 5.969], [9.991, 10.393, 6.096], [1.025, 9.971, 6.322], [5.003, 5.368, 11.627], [6.66, 10.376, 8.558], [6.28, 5.552, 6.394], [3.852, 8.416, 7.362], [5.303, 1.534, 5.305], [3.381, 3.003, 6.153], [5.571, 2.79, 7.732], [1.128, 8.597, 5.493], [8.763, 9.139, 16.215], [5.718, 0.02, 5.753], [2.946, 6.941, 5.402], [8.233, 0.162, 20.1], [8.343, 9.343, 18.468], [6.557, 9.277, 21.955], [3.077, 3.291, 14.52], [4.841, 5.394, 20.109], [6.554, 4.031, 21.956], [4.914, 0.122, 20.039], [8.307, 3.704, 23.767], [8.306, 8.956, 23.768], [4.804, 5.145, 22.25], [10.178, 6.988, 15.391], [1.488, 7.889, 19.456], [10.016, 1.61, 19.619], [10.055, 9.279, 21.951], [1.313, 1.262, 23.715], [8.305, 10.394, 22.242], [1.308, 4.065, 18.273], [3.052, 1.492, 19.615], [8.436, 4.203, 18.133], [10.058, 1.304, 21.76], [4.807, 1.262, 23.714], [3.053, 4.032, 21.957], [4.832, 2.676, 19.842], [2.622, 6.014, 14.723], [4.807, 10.392, 22.242], [1.258, 5.402, 20.139], [1.304, 3.702, 23.775], [1.299, 2.642, 19.826], [6.699, 0.162, 18.015], [6.556, 6.555, 21.765], [3.055, 7.808, 23.346], [10.1, 5.394, 18.156], [3.055, 2.556, 23.342], [4.696, 4.079, 18.254], [10.056, 2.558, 23.343], [8.315, 5.418, 20.008], [1.247, 9.528, 18.322], [1.301, 8.956, 23.769], [1.306, 5.143, 22.249], [10.092, 6.708, 19.638], [4.441, 8.268, 16.647], [3.058, 1.309, 21.754], [8.388, 7.932, 19.928], [3.068, 6.631, 19.74], [4.801, 3.702, 23.77], [6.584, 6.714, 19.638], [4.953, 9.418, 18.258], [10.059, 4.028, 21.956], [8.298, 1.266, 23.712], [10.022, 0.121, 18.262], [1.312, 6.515, 23.718], [1.304, 10.395, 22.241], [6.246, 2.623, 17.617], [3.06, 6.558, 21.762], [3.054, 9.283, 21.96], [10.055, 6.554, 21.765], [8.307, 6.514, 23.72], [8.233, 4.679, 16.186], [6.519, 1.563, 19.633], [6.554, 1.305, 21.756], [4.807, 8.952, 23.768], [6.556, 7.806, 23.347], [6.495, 5.315, 18.159], [8.175, 2.708, 19.634], [10.056, 7.811, 23.344], [4.651, 7.888, 19.523], [3.009, 5.366, 18.279], [6.554, 2.557, 23.34], [8.308, 5.144, 22.247], [4.806, 6.512, 23.724], [6.713, 8.082, 18.064], [3.057, 2.796, 18.053], [7.84, 9.781, 14.809], [2.452, 1.975, 12.971], [8.655, 9.054, 13.418], [6.22, 6.025, 12.683], [9.97, 8.019, 17.962], [3.075, 10.36, 18.262], [4.404, 4.698, 16.278], [7.38, 4.694, 12.503], [0.12, 2.228, 13.079], [1.289, 0.173, 20.107], [6.49, 10.05, 11.805], [1.513, 4.325, 16.273], [10.462, 5.968, 9.87], [6.36, 1.224, 16.497], [10.051, 2.898, 17.987], [4.874, 0.262, 16.184], [9.78, 4.991, 14.595], [7.485, 0.921, 15.254], [6.327, 6.484, 15.916], [3.436, 7.297, 13.876]]}, "run_times": ["melt and quench of 2 cells with the learned potential PET-MAD, 64 runs (164 atoms): 2,289 to 4,539 s each on 4 vCPUs (AMD EPYC, Intel Xeon).", "r²SCAN relaxation, 128 runs (164 atoms): 127 to 995 s each on 16 vCPUs (AMD EPYC, Intel Xeon).", "HSE06 single point, 4 runs (164 atoms): 463 to 758 s each on 16 vCPUs (AMD EPYC)."]}